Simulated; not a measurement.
{"material": "amorphous Si₇₃Mg₂₇ oxynitride with 72% N", "family": "silicate glasses and oxynitrides", "design": {"base": "Si", "second": "Mg", "second_percent": 27, "third": null, "third_percent": 0, "fourth": null, "fourth_percent": 0, "nitrogen": 72}, "nominal_atomic_percent": {"Mg": 11.88, "N": 40.31, "O": 15.68, "Si": 32.13}, "method": "One cell of this glass, which learned potentials quenched from the melt and DFT then relaxed. One cell's values scatter about the glass's. Springs kept the hot anions from pairing. So fast a quench leaves more disorder than a real glass has, and the composition may really crystallise or unmix. VASP then calculated the cells in r²SCAN+rVV10 at one k-point, without spin. A cell counts as relaxed if no force is over 0.15 eV/Å. A learned potential proposes how the ions follow a strain or a field, and directions in which it slides are pinned. That can leave one cell's modulus a fifth too high. The moduli are Voigt's averages, an upper bound. Neighbours are counted within 1.32 times the cation's usual distance to its three nearest anions, and their means are over the cations. The mean bond length averages each kind of bond's median. The formation energy is from the elements' crystals and molecules, whose runs had their own cutoff and k-meshes, with no correction. The electrons' responses are plain r²SCAN's. The spectrum is of independent electrons on a finer mesh, with the empty bands raised by HSE06's shift. Tauc's line is fitted where α is 30,000 to 200,000 per cm, and no gap is given where it ends well below the cells' lowest transitions. The index is at 633 nm, from ε∞ in a finite field, with that spectrum's dispersion.", "check_against_measurements": {"summary": "Against measurements on dense films and bulk glasses of oxides and oxynitrides, this method's mean error, and its root-mean-square error in a change, were: density 1% low and 5% (45 cases); Young's modulus 18% low and 21% (29 cases); index 1% high and 3% (34 cases); dielectric constant κ 3% low and 37% (76 cases); Tauc gap 13% low and 23% (31 cases, and 1 with no value). Over amorphous materials of all sorts, they were 1% high and 2% for 50 bond lengths, and 1% high and 13% for 53 coordination numbers. No formation energy or thermal conductivity was compared.", "properties": {"density": {"bar": "met", "least_change_taken_as_resolved": "12%"}, "Young's modulus": {"bar": "missed, with an error in a change of 21% (23% among films), against a bar of 11% and 64% for predicting no change", "least_change_taken_as_resolved": "26%"}, "refractive index": {"bar": "missed, with an error in a change of 4.1% among films, against a bar of 3.5% and 19% for predicting no change", "least_change_taken_as_resolved": "7%"}, "dielectric constant κ": {"bar": "missed, with an error in a change of 37% (45% among films), against a bar of 15% and 90% for predicting no change", "least_change_taken_as_resolved": "57%"}, "Tauc gap": {"bar": "missed, with an error in a change of 23%, against a bar of 9% and 39% for predicting no change", "least_change_taken_as_resolved": "26%"}, "mean bond length": {"bar": "missed, with an error in a change of 2.7% among films, against a bar of 2% and 22% for predicting no change", "least_change_taken_as_resolved": "4%"}, "mean coordination number": {"bar": "missed, with an error in a change of 13% (15% among films), against a bar of 10% and 69% for predicting no change", "least_change_taken_as_resolved": "17%"}}}, "atoms_in_the_cell": {"Mg": 12, "N": 40, "O": 16, "Si": 32}, "density_g_per_cm3": 2.922, "youngs_modulus_gpa": 183.046, "mean_coordination": 4.182, "mean_bond_length_angstrom": 1.845, "formation_energy_ev_per_atom": -1.627, "static_dielectric_constant": 8.643, "refractive_index": 1.89, "tauc_gap_ev": 4.825, "bulk_modulus_gpa": 122.381, "shear_modulus_gpa": 73.176, "electronic_dielectric_constant": 3.483, "hse06_gap_between_levels_at_gamma_ev": 4.114, "failures": [], "structure_from_the_learned_potential": {"cubic_cell_side_angstrom": 10.46, "positions_angstrom": {"Mg": [[5.024, 0.131, 4.046], [0.981, 1.722, 7.959], [1.846, 0.062, 3.479], [4.276, 8.722, 7.159], [6.165, 5.08, 5.924], [3.446, 5.893, 1.142], [4.069, 2.062, 8.796], [8.27, 1.135, 0.023], [6.202, 9.063, 1.754], [9.728, 8.99, 9.604], [9.129, 4.417, 8.809], [9.526, 9.846, 2.72]], "N": [[1.494, 0.276, 5.529], [5.464, 4.952, 1.441], [5.963, 6.022, 9.249], [10.058, 4.025, 4.122], [2.423, 3.278, 8.022], [9.627, 4.957, 6.867], [1.107, 6.081, 3.047], [6.91, 0.927, 4.25], [3.634, 1.668, 3.34], [2.657, 7.786, 1.506], [9.452, 10.109, 5.27], [7.643, 6.676, 7.064], [1.695, 9.509, 10.035], [5.083, 7.28, 5.896], [7.684, 3.261, 5.763], [7.922, 3.095, 2.845], [2.844, 0.534, 7.939], [2.458, 8.255, 7.649], [10.362, 1.301, 3.467], [9.949, 2.203, 6.315], [1.79, 5.537, 7.286], [2.254, 0.381, 1.535], [7.48, 0.543, 6.888], [8.35, 7.25, 9.939], [8.058, 8.242, 2.33], [6.343, 8.63, 7.957], [6.431, 6.347, 3.822], [2.26, 3.326, 1.393], [7.308, 8.672, 5.081], [10.46, 7.679, 6.617], [5.74, 0.839, 9.017], [9.836, 3.134, 1.323], [3.194, 5.542, 9.604], [8.923, 5.659, 1.999], [0.221, 10.073, 7.97], [2.721, 4.193, 4.934], [3.985, 6.05, 3.438], [5.462, 3.675, 4.168], [4.627, 9.478, 0.492], [9.065, 6.57, 4.56]], "O": [[9.893, 0.028, 0.798], [3.794, 2.117, 5.921], [4.144, 10.051, 5.696], [7.691, 4.186, 0.063], [5.224, 3.752, 9.377], [4.309, 1.761, 0.532], [0.741, 8.903, 3.136], [5.045, 8.724, 3.374], [10.39, 7.625, 1.044], [8.126, 10.059, 9.328], [2.278, 6.959, 5.229], [0.859, 1.806, 10.03], [4.447, 4.774, 7.087], [8.485, 2.559, 8.544], [6.697, 0.504, 1.133], [0.579, 4.411, 9.762]], "Si": [[4.554, 5.169, 8.707], [9.955, 5.606, 3.449], [6.113, 4.701, 10.418], [7.767, 7.46, 3.844], [6.579, 7.876, 6.393], [2.448, 5.756, 4.146], [6.961, 2.639, 4.218], [3.0, 9.251, 0.766], [0.982, 0.356, 0.401], [1.875, 9.641, 8.362], [7.131, 7.178, 8.765], [4.97, 7.32, 4.191], [2.797, 4.284, 6.665], [0.88, 3.238, 0.508], [3.054, 0.633, 6.271], [6.871, 10.281, 8.345], [5.365, 0.506, 0.163], [0.008, 1.043, 5.133], [1.161, 7.644, 2.197], [9.439, 3.782, 5.715], [0.016, 9.392, 6.456], [7.72, 10.334, 5.316], [3.138, 1.91, 1.709], [9.688, 2.729, 3.003], [1.937, 4.764, 8.81], [8.259, 2.053, 7.024], [9.231, 6.493, 6.303], [8.801, 7.174, 1.134], [3.857, 2.916, 4.458], [8.418, 4.113, 1.544], [5.442, 5.113, 3.083], [1.666, 7.123, 6.752]]}}, "structure_relaxed_by_dft": {"cubic_cell_side_angstrom": 10.447, "positions_angstrom": {"Mg": [[5.013, 0.119, 4.042], [0.968, 1.727, 7.958], [1.845, 0.059, 3.475], [4.275, 8.705, 7.158], [6.144, 5.084, 5.901], [3.468, 5.905, 1.143], [4.056, 2.063, 8.797], [8.262, 1.137, 10.445], [6.208, 9.068, 1.747], [9.712, 8.98, 9.595], [9.13, 4.399, 8.809], [9.51, 9.843, 2.712]], "N": [[1.483, 0.244, 5.527], [5.476, 4.936, 1.437], [5.964, 6.007, 9.231], [10.05, 4.019, 4.128], [2.408, 3.28, 8.02], [9.614, 4.951, 6.871], [1.097, 6.074, 3.036], [6.897, 0.919, 4.241], [3.625, 1.655, 3.349], [2.67, 7.78, 1.517], [9.438, 10.093, 5.262], [7.632, 6.674, 7.054], [1.684, 9.487, 10.032], [5.06, 7.262, 5.888], [7.676, 3.253, 5.76], [7.915, 3.084, 2.842], [2.829, 0.539, 7.939], [2.447, 8.257, 7.627], [10.367, 1.3, 3.458], [9.939, 2.196, 6.31], [1.782, 5.531, 7.272], [2.259, 0.385, 1.532], [7.468, 0.537, 6.874], [8.342, 7.247, 9.925], [8.054, 8.236, 2.326], [6.317, 8.621, 7.945], [6.42, 6.332, 3.823], [2.272, 3.329, 1.396], [7.286, 8.656, 5.069], [10.447, 7.672, 6.613], [5.739, 0.861, 9.001], [9.834, 3.146, 1.329], [3.189, 5.539, 9.597], [8.904, 5.653, 1.998], [0.211, 10.065, 7.965], [2.711, 4.185, 4.921], [3.978, 6.032, 3.421], [5.451, 3.662, 4.168], [4.63, 9.475, 0.484], [9.051, 6.562, 4.559]], "O": [[9.872, 0.038, 0.798], [3.767, 2.119, 5.927], [4.15, 10.043, 5.704], [7.696, 4.178, 0.047], [5.215, 3.741, 9.36], [4.314, 1.766, 0.544], [0.735, 8.9, 3.117], [5.029, 8.709, 3.356], [10.384, 7.61, 1.03], [8.106, 10.034, 9.314], [2.275, 6.952, 5.213], [0.865, 1.811, 10.025], [4.443, 4.762, 7.069], [8.499, 2.533, 8.549], [6.707, 0.516, 1.123], [0.573, 4.417, 9.756]], "Si": [[4.547, 5.168, 8.694], [9.937, 5.597, 3.447], [6.114, 4.688, 10.397], [7.756, 7.447, 3.838], [6.558, 7.86, 6.38], [2.438, 5.746, 4.128], [6.952, 2.629, 4.213], [3.004, 9.24, 0.766], [0.979, 0.356, 0.407], [1.86, 9.631, 8.362], [7.122, 7.174, 8.75], [4.952, 7.308, 4.184], [2.792, 4.272, 6.654], [0.887, 3.244, 0.516], [3.043, 0.626, 6.274], [6.854, 10.269, 8.328], [5.37, 0.517, 0.159], [0.005, 1.036, 5.123], [1.165, 7.634, 2.188], [9.428, 3.781, 5.714], [0.035, 9.387, 6.439], [7.707, 10.31, 5.304], [3.14, 1.91, 1.714], [9.685, 2.729, 3.005], [1.93, 4.771, 8.802], [8.249, 2.039, 7.022], [9.219, 6.488, 6.301], [8.793, 7.164, 1.132], [3.85, 2.909, 4.459], [8.403, 4.106, 1.544], [5.439, 5.097, 3.08], [1.662, 7.114, 6.738]]}}, "run_times": ["melt and quench on the learned potential PET-MAD-S 1.6 (with VASP's single points, to correct its pressure), 6 runs (98 to 104 atoms): 3,144 to 5,983 s each on 4 vCPUs (AMD EPYC, Intel Xeon).", "r²SCAN+rVV10 relaxation in VASP, 6 runs (98 to 104 atoms): 207 to 386 s each on 16 vCPUs (AMD EPYC).", "r²SCAN response to a field in VASP, 4 runs (98 to 100 atoms): 572 to 1,251 s each on 16 vCPUs (AMD EPYC).", "r²SCAN+rVV10 force constants in VASP, 4 runs (98 to 100 atoms): 460 to 760 s each on 16 vCPUs (AMD EPYC).", "r²SCAN+rVV10 elastic constants in VASP, 6 runs (98 to 104 atoms): 649 to 1,289 s each on 16 vCPUs (AMD EPYC, Intel Xeon).", "HSE06 levels in VASP, 4 runs (98 to 100 atoms): 88 to 239 s each on 16 vCPUs (AMD EPYC).", "r²SCAN optical spectrum in VASP, 4 runs (98 to 100 atoms): 427 to 653 s each on 16 vCPUs (AMD EPYC)."]}